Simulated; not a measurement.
{"formula": "BaAg5In", "space_group": "Pnma", "property": "vacancy", "of": {"defect": "Ag vacancy", "site": ["Ag", "4c", 0.4267, 0.25, 0.5953], "charge": 0}, "method": {"name": "r²SCAN supercell, relaxed in a fixed cell", "program": "dft", "known_error": "In 25 pure metals the vacancy's energy was 0.3 eV from the measured one on average and up to 1.1 eV off; no alloy or metallic compound was checked, and of magnetic compounds only two oxides, whose O vacancies were 0.3 and 0.9 eV too high."}, "notes": ["It is in a supercell of 56 atoms that repeats every 10.9 Å.", "In the compound the chemical potential of Ag is at most its element's, and wherever it is lower, the vacancy costs less by as much.", "An element's sites are numbered in the order in which the structure lists them."], "structure": {"cell": {"a": 9.277, "b": 5.809, "c": 11.561}, "sites": [["Ba", "4c", 0.2385, 0.25, 0.0592], ["Ag", "4c", 0.0921, 0.25, 0.5186], ["Ag", "4c", 0.1774, 0.25, 0.758], ["Ag", "4c", 0.4267, 0.25, 0.5953], ["Ag", "8d", 0.0674, 0.0046, 0.3079], ["In", "4c", 0.3504, 0.25, 0.3572]], "relaxed_in": "r²SCAN", "starting_structure": "a calculated one from the Alexandria database"}, "values": {"formation_energy_with_its_atom_put_in_its_element_eV": 0.42, "the_same_with_no_atom_moved_eV": 0.5, "element_as": "fcc Ag (space group Fm-3m)", "change_of_net_moment_muB": 0.0}, "ground_state": {"method": "r²SCAN", "program": "dft", "energy_above_hull_meV_per_atom": 1, "magnetic_order": "none"}, "notes_on_the_results": {"notes": ["Of the sites that DFT relaxed, the cheapest is Ag3.", "Relaxing moves the nearest atoms: 1 In by 0.04 Å outwards; 5 Ag by 0.01 Å outwards on average; 3 Ba by 0.13 Å inwards.", "A learned potential (PET-OMat) gave DFT its first guesses, and found no other low minimum by pushing the atoms around this vacancy. Also relaxed: Ag1, 0.03 eV higher (its largest move is Ba's 0.13 Å); Ag2, 0.42 eV higher (its largest move is Ag's 0.19 Å); Ag4, 0.46 eV higher (its largest move is Ag's 0.16 Å). Part of that comparison is only on the relaxation's coarser k-points."]}, "run_times": {"this_property": ["The learned potential PET-OMat, relaxations of a supercell with a vacancy (55 atoms, 4 defect positions): 32 s on 16 vCPUs (AMD EPYC).", "r²SCAN relaxation in a fixed cell, 5 runs (16 k-points, 4 steps): from 38 s (55 atoms) to 96 s (56 atoms) on 16 vCPUs, summing to 4.9 min.", "r²SCAN single point, 15 runs: from 32 s (55 atoms, 16 k-points) to 3.5 min (55 atoms, 16 k-points, spin-polarised) on 16 vCPUs, summing to 21 min.", "r²SCAN single point (28 atoms, 32 k-points): 29 s on 4 vCPUs (AMD EPYC).", "Together these used 7.1 vCPU-hours.", "Its runs, timed or not, include those on the perfect crystal, but not any shared ones behind its element's energy."]}}